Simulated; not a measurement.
{"formula": "C38H34N6", "space_group": "P-1", "property": "relaxed structure and formation energy", "method": {"name": "r²SCAN+rVV10", "program": "dft", "known_error": "On molecular and organic crystals with hydrogen in our tests, none with a Hubbard U, it put 14 formation energies 0.1 eV per atom below their measured enthalpies, and made volumes 5% too small, on average. Its competing phases and elements may have used any of our builds. Put on one zero, their energies agreed within 0.13 meV per atom in nine of ten, but about one magnetic run in fifty ended in another state."}, "notes": ["The hull is built from a list of measured and predicted phases of these elements, in the same method. Most of those were relaxed by a learned potential and then loosely by DFT, which in a few left the potential's cell as it was.", "The formation energy leaves out zero-point energy, which matters with so much hydrogen, and in our tests those of compounds rich in N–H bonds lay 0.06 to 0.19 eV per atom below their measured enthalpies.", "The cohesive energy is relative to free atoms, and not to free molecules.", "An organic compound can lie far above the hull and still keep, since its bonds change only over high barriers.", "The groups are judged by their atoms' distances, and leave out bonds to metals.", "A label such as C1 counts that element's sites, in the structure's order.", "The formation energy is relative to graphite, H₂ molecules and N₂ molecules.", "Our list of phases has no other structure of this formula, so none was compared."], "caution": "Some of these results are doubtful; see the notes after them.", "values": {"formation_energy_eV_per_atom": -0.008, "energy_above_hull_meV_per_atom": 170, "cohesive_energy_eV_per_atom": 5.15, "band_gap_eV": 1.46, "gap_is_direct": true, "least_direct_gap_eV": 1.46, "density_g_per_cm3": 1.33, "volume_Å3_per_atom": 9.17, "magnetic_order": "none", "covalent_groups_of_non_metals_per_formula_unit": {"C38H34N6": 1}, "dimensions_of_bonding": 0, "is_polar": false, "nearest_neighbours_Å": {"H–N": 1.01, "C–H": 1.08, "C–N": 1.29, "C–C": 1.37}, "neighbours": {"C1, C4 and C9": "3 C at 1.37 to 1.50 Å", "C2, C3, C6, C7, C11, C12, C15, C16, C18 and C19": "1 H at 1.08 to 1.09 Å and 2 C at 1.39 to 1.41 Å (C–C–C 107 to 122°)", "C5, C8, C14 and C17": "1 N at 1.37 to 1.39 Å and 2 C at 1.40 to 1.44 Å", "C10": "1 H at 1.10 Å, 1 N at 1.29 Å and 1 C at 1.42 Å (N–C–C 123°)", "C13": "3 H at 1.09 Å and 1 C at 1.50 Å", "H1, H2, H4, H5, H6, H7, H8, H9, H10, H11, H12, H14, H15 and H17": "1 C at 1.08 to 1.10 Å", "H3 and H16": "1 N at 1.01 Å", "H13": "1 N at 1.01 Å, facing 1 N at 2.74 Å (N–H···N 114°)", "N1": "1 H at 1.01 Å and 2 C at 1.37 Å (C–N–C 110°)", "N2": "2 C at 1.29 and 1.39 Å (119° apart)", "N3": "2 H at 1.01 Å (114° apart) and 1 C at 1.38 Å"}, "lowest_mixture_of_other_formulas": [{"formula": "C", "share_of_atoms": 0.436}, {"formula": "NH3", "space_group": "P2_13", "share_of_atoms": 0.308, "formation_energy_eV_per_atom": -0.365, "structure_is_from": "the Materials Project"}, {"formula": "CH4", "space_group": "I-43m", "share_of_atoms": 0.256, "formation_energy_eV_per_atom": -0.258, "structure_is_from": "the Materials Project"}], "energy_above_that_mixture_meV_per_atom": 170}, "structure": {"cell": {"a": 9.136, "b": 9.414, "c": 10.246, "alpha": 79.92, "beta": 65.81, "gamma": 62.85}, "sites": [["C", "2i", 0.0033, 0.0665, 0.0149], ["C", "2i", 0.0193, 0.8615, 0.6235], ["C", "2i", 0.0462, 0.0855, 0.2368], ["C", "2i", 0.0674, 0.8769, 0.835], ["C", "2i", 0.0719, 0.1683, 0.9111], ["C", "2i", 0.0973, 0.294, 0.941], ["C", "2i", 0.1567, 0.3674, 0.8124], ["C", "2i", 0.1688, 0.2867, 0.7038], ["C", "2i", 0.2006, 0.7711, 0.5509], ["C", "2i", 0.2272, 0.3151, 0.5543], ["C", "2i", 0.2484, 0.7815, 0.765], ["C", "2i", 0.248, 0.4191, 0.27], ["C", "2i", 0.2724, 0.7239, 0.397], ["C", "2i", 0.3063, 0.2615, 0.317], ["C", "2i", 0.3052, 0.4555, 0.1259], ["C", "2i", 0.3134, 0.7311, 0.6244], ["C", "2i", 0.42, 0.136, 0.2141], ["C", "2i", 0.4228, 0.3318, 0.0255], ["C", "2i", 0.4782, 0.1742, 0.0691], ["H", "2i", 0.072, 0.109, 0.4296], ["H", "2i", 0.075, 0.326, 0.0457], ["H", "2i", 0.1186, 0.088, 0.71], ["H", "2i", 0.1874, 0.014, 0.1836], ["H", "2i", 0.1524, 0.5135, 0.349], ["H", "2i", 0.1888, 0.4678, 0.7968], ["H", "2i", 0.1677, 0.7335, 0.3657], ["H", "2i", 0.2476, 0.4243, 0.524], ["H", "2i", 0.2571, 0.5785, 0.092], ["H", "2i", 0.3297, 0.8031, 0.3281], ["H", "2i", 0.3382, 0.7489, 0.8202], ["H", "2i", 0.3772, 0.6021, 0.3744], ["H", "2i", 0.4179, 0.1027, 0.8101], ["H", "2i", 0.4548, 0.6595, 0.5705], ["H", "2i", 0.4305, 0.9222, 1.0089], ["H", "2i", 0.4563, 0.9638, 0.3615], ["H", "2i", 0.4702, 0.3582, 0.9125], ["N", "2i", 0.1172, 0.1674, 0.7656], ["N", "2i", 0.2569, 0.2194, 0.4607], ["N", "2i", 0.4696, 0.9799, 0.2579]], "relaxed_in": "r²SCAN+rVV10", "before_relaxation": {"source": "a measured one from the Crystallography Open Database", "space_group": "P-1", "cell": {"a": 9.295, "b": 9.499, "c": 10.348, "alpha": 79.67, "beta": 65.18, "gamma": 63.71}, "sites": [["C", "2i", 0.0015, 0.0664, 0.0149], ["C", "2i", 0.0268, 0.8582, 0.6265], ["C", "2i", 0.0387, 0.0892, 0.2363], ["C", "2i", 0.0683, 0.8772, 0.8363], ["C", "2i", 0.0694, 0.1699, 0.9093], ["C", "2i", 0.096, 0.2935, 0.9365], ["C", "2i", 0.1557, 0.3656, 0.8073], ["C", "2i", 0.1672, 0.2867, 0.7017], ["C", "2i", 0.2038, 0.7701, 0.5548], ["C", "2i", 0.2252, 0.3121, 0.5525], ["C", "2i", 0.2459, 0.7842, 0.7675], ["C", "2i", 0.247, 0.412, 0.2659], ["C", "2i", 0.2758, 0.7197, 0.4033], ["C", "2i", 0.3043, 0.2592, 0.3152], ["C", "2i", 0.3057, 0.4467, 0.1239], ["C", "2i", 0.3107, 0.7341, 0.6284], ["C", "2i", 0.4215, 0.1347, 0.2149], ["C", "2i", 0.4247, 0.3253, 0.0262], ["C", "2i", 0.4793, 0.1726, 0.0714], ["H", "2i", 0.0503, 0.1175, 0.4201], ["H", "2i", 0.0769, 0.3233, 0.0272], ["H", "2i", 0.1095, 0.1014, 0.7195], ["H", "2i", 0.1601, 0.0286, 0.1905], ["H", "2i", 0.1646, 0.4951, 0.3327], ["H", "2i", 0.1834, 0.4534, 0.7946], ["H", "2i", 0.185, 0.717, 0.37], ["H", "2i", 0.2468, 0.4033, 0.5176], ["H", "2i", 0.2655, 0.5523, 0.0928], ["H", "2i", 0.321, 0.789, 0.338], ["H", "2i", 0.3219, 0.7555, 0.8159], ["H", "2i", 0.374, 0.618, 0.382], ["H", "2i", 0.419, 0.094, 0.807], ["H", "2i", 0.4319, 0.6734, 0.5822], ["H", "2i", 0.4415, 0.9092, 0.9972], ["H", "2i", 0.446, 0.974, 0.371], ["H", "2i", 0.4687, 0.3479, 0.9277], ["N", "2i", 0.1141, 0.1683, 0.7649], ["N", "2i", 0.25, 0.2193, 0.462], ["N", "2i", 0.4697, 0.9815, 0.2624]]}}, "measured": ["Measured at 105 K: a = 9.295 Å, b = 9.499 Å, c = 10.348 Å, α = 79.67°, β = 65.18° and γ = 63.71° (Mandal et al., Chemical science, 2024; COD 1573552). The relaxed volume is 3.8% smaller. In the measured cell, the relaxed fractional coordinates put every atom but H within 0.10 Å of its measured place, and every H within 0.24 Å. A measured place of H is often rough, above all where it was found with X-rays, which hardly see H and put it too near the atom that it is bonded to."], "notes_on_the_results": {"notes": ["DFT reaches this structure both by itself and after a learned potential has taken the relaxation's first steps. No distortion of lower symmetry was looked for, except any that an order of spins or orbitals brings, so the crystal may be unstable against one.", "The strongest bonds, judged by their lengths, form separate C₃₈H₃₄N₆ groups, and the shortest contact between those is H–H at 2.10 Å. Between atoms other than H it is C–N at 3.24 Å.", "No moments survive from a start with parallel spins.", "The band gap is direct, at the zone-boundary point k = (0.5, 0.5, 0.5). The valence bands are as high at Γ, to within 0.01 eV. Here k is in the reciprocal axes of the conventional cell.", "In our tests on crystals of molecules, so narrow a gap in r²SCAN+rVV10 was typically 25 to 40% narrower than HSE06's, which may itself be too narrow."]}, "run_times": {"relaxation_and_ground_state": ["The learned potential PET-MAD, first guess at the structure, which DFT may not use (78 atoms): 65 s on 4 vCPUs (AMD EPYC).", "r²SCAN+rVV10 single point, 2 runs (78 atoms, 3×3×3 k-mesh, spin-polarised): 18 to 56 s each on 16 vCPUs.", "r²SCAN+rVV10 relaxation, 4 runs (78 atoms): from 47 s (12 k-points, 12 steps) to 87 s (3×3×3 k-mesh, 12 steps) on 16 vCPUs, summing to 3.9 min.", "r²SCAN+rVV10 single point with band energies, 4 runs (78 atoms, 3×3×3 k-mesh): from 14 s (bands at 30 k-points) to 43 s (bands at 96 k-points) on 16 vCPUs, summing to 90 s.", "Together these used 1.8 vCPU-hours."]}}